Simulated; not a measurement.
{"formula": "HgS", "space_group": "P3_221", "property": "point defect", "of": {"defect": "interstitial S"}, "method": {"name": "r²SCAN+rVV10 supercell at one k-point, searched from several starting structures in PBEsol, corrected for its size, and set against HSE06's band edges, with the energies of the states that are stable or nearly so from a larger supercell of 144 atoms", "program": "VASP 6.6.1, with our DFT code for the band edges and the permittivity, and pydefect 0.10.1 for the correction", "known_error": "This sort of defect wasn't checked systematically, but donors' levels deeper than 0.1 eV were 0.4 eV from measured ones on average, and anion vacancies' 0.6 eV; formation energies were 0.5 eV off for Schottky and Frenkel pairs, nearly all in halides, and a like calculation of neutral oxygen vacancies was 0.8 eV off; those tests had no larger supercell."}, "notes": ["Charges from +2 to −2 were calculated, in a supercell of 54 atoms whose images lie 12.0 Å apart. There, at one mean-value k-point, away from Γ, VASP relaxed 17 defect structures with PBEsol, and then, with r²SCAN+rVV10, the best at each charge that the defect held. A relaxation stops, often at its first step in the second functional, once it is predicted to gain under 4 meV more in the first or 8 meV in the second, and that gain is counted. One that runs out of steps may have up to 50 meV left. The size correction (after Kumagai and Oba) uses a static permittivity of 15 to 21 by axis.", "Each charge's spin was chosen in PBEsol, at a k-point that splits degenerate levels, so a higher one may be the true one. Only the nearest neighbours are listed, so longer bonds may be left out.", "The remaining notes are on the crystal's structure and ground state.", "The gap in r²SCAN+rVV10 is typically 20 to 30% too narrow, by our tests."], "structure": {"cell": {"a": 4.161, "c": 9.534}, "sites": [["Hg", "3a", 0.2768, 0, "2/3"], ["S", "3b", 0.5076, 0, "1/6"]], "relaxed_in": "r²SCAN+rVV10", "starting_structure": "a measured one from the Crystallography Open Database"}, "values": {"host_band_gap_eV": 2.21, "stable_charges": [2, 0], "further_charges_may_be_stable": true, "transition_levels": [{"charges": "+2/0", "above_valence_band_eV": 0.68, "below_conduction_band_eV": 1.53}], "formation_energy_with_fermi_level_at_valence_band_top_eV": {"+2": 0.03, "+1": 0.79, "0": 1.38, "-2": 6.22}, "formation_energy_with_fermi_level_in_mid_gap_eV": 1.38, "growth_for_these_energies": {"favours_the_defect": "most", "chemical_potentials_from_elements_at_0_K_eV": {"S": 0.0}, "in_equilibrium_with": ["elemental S"]}, "opposite_growth": {"chemical_potentials_from_elements_at_0_K_eV": {"S": -0.48}, "in_equilibrium_with": ["elemental Hg"], "adds_to_formation_energy_eV": 0.48}, "capture_of_a_carrier": {"charge_before": 2, "captures": "electron", "zero_phonon_line_eV": 1.45, "relaxation_energy_eV": 1.04, "mean_phonon_energy_meV": null, "huang_rhys_factor": null, "classical_barrier_to_nonradiative_capture_eV": null, "emission_peak_if_radiative_eV": null, "emission_width_at_300_K_eV": null}}, "ground_state": {"method": "r²SCAN+rVV10", "program": "our DFT code", "energy_above_hull_meV_per_atom": 0, "magnetic_order": "none"}, "notes_on_the_results": {"notes": ["Aligned by the mean electrostatic potential, HSE06's valence-band top lies 0.36 eV below r²SCAN+rVV10's, and its conduction-band bottom 0.20 eV above r²SCAN+rVV10's, whose gap is 1.65 eV with the supercell's settings. These values leave out spin–orbit coupling, which narrows the ground state's gap by 0.02 eV. Unless it is said below, a deep level stays put while those edges move, so its depth changes by that edge's shift.", "With r²SCAN+rVV10, VASP also relaxed the states that are stable or nearly so in a larger supercell, of 144 atoms whose images lie 15.7 Å apart, and corrected them likewise. That changed their energies by +0.15 eV at +2, +0.06 eV at +1 and −0.09 eV at 0. The results include those changes, while the structures, the relaxation that follows a capture and any other state's energy are the first cell's. Counting from the valence-band top, the first cell alone gave (+2/0) at 0.79 eV. A still larger cell might move (+2/0) by up to as much again, either way.", "The level (+2/0) takes more than one electron at once, but there the charge +1 lies 0.09 eV higher, so near that a negative U isn't shown. No negative state was found to be stable in the gap (though the crossing (0/−2) lies only 0.21 eV inside the conduction band).", "At a charge of 0, it has 1 S at 2.03 Å and 1 Hg at 2.34 Å. At a charge of +2, it has 2 S at 2.06 to 2.09 Å, and one Hg atom has moved 1.1 Å away from it.", "At a charge of −2 it or the atoms near it can rearrange, but the best such structure that was found misses being stable by 0.42 eV where it comes nearest: it has 4 Hg at 2.44 to 2.78 Å and 1 S at 2.94 Å, and one S atom has moved 1.1 Å away from it.", "At a charge of +2 the defect can capture an electron from the conduction-band bottom, which frees 1.45 eV. The atoms then rearrange, by 23.4 amu^½ Å in mass-weighted distance, and give 1.04 eV to phonons, so the emission peaks at 0.41 eV. Of that relaxation, 0.14 eV is the correction for the cell's size, mostly for the ions' polarisation beyond it. The motion and its forces are only those within the cell. An atom moves by 1.5 Å or more, so that distance is too long if a like site lies nearer. By the forces that set off that motion, the phonons' mean energy is 5 meV, and so the Huang–Rhys factor is 222. That makes the band 0.16 eV wide at half its height in the cold, and 0.55 eV at 300 K. The two states' parabolas cross 0.04 eV up, which is the classical barrier to capture without light. Any error in HSE06's gap passes into these energies. This capture is at the level (+2/+1), 0.77 eV above the valence-band top and 1.45 eV below the conduction-band bottom. That isn't among the levels above, since the state at a charge of +1 misses being stable by 0.09 eV where it comes nearest. In that state, with one unpaired electron and 68% of the atoms' spin on two S, it has 1 S at 1.97 Å, and one Hg atom has moved 1.0 Å away from it. One pair of parabolas doesn't describe so long a move, so the phonons' energy, the Huang–Rhys factor and the barrier can't be trusted. By these energies so much of what the capture frees goes to phonons that it would hardly give light, so its peak and width are only for information. In our tests in GaN, this method's emission peaks were 0.15 to 0.9 eV too low."]}, "run_times": {"this_property": ["Our DFT code, r²SCAN single point, 2 runs (6 atoms): 6 s (72 k-points) and 11 s (300 k-points) on 4 vCPUs (AMD EPYC).", "Our DFT code, r²SCAN single point with band energies, 4 runs (6 atoms): from 6 s (72 k-points, bands at 12 k-points) to 11 s (72 k-points, bands at 69 k-points) on 4 vCPUs (AMD EPYC), summing to 30 s.", "Our DFT code, HSE06 single point with band energies (6 atoms, 72 k-points, bands at 2 k-points): 20 s on 16 vCPUs (AMD EPYC).", "Our DFT code, r²SCAN DFPT Γ-point phonons, permittivity and Born charges with their ground state (6 atoms, 144 k-points, further k-points of its own for the field's response): 19 s on 16 vCPUs (AMD EPYC).", "pydefect, finite-size charge corrections, 19 runs: 2 to 4 s each on 4 vCPUs, summing to 48 s.", "Its runs, timed or not, include those on the perfect crystal, and any on an element, but not those behind its hull of competing phases."]}}